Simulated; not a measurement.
{"formula": "KAlO2", "space_group": "Fd-3m", "property": "band gap", "method": {"name": "HSE06, without phonons or spin–orbit coupling, but for the values that name the coupling", "program": "dft", "known_error": "In our tests on crystals other than halides to which it gave 4 to 6 eV, HSE06 missed 14 measured band gaps by 0.4 eV on average, nearly always too narrow, and 28 edges of absorption by as much, either way."}, "notes": ["The remaining notes are on the crystal's structure and ground state.", "A real form can lie above another if it is made at high pressure or temperature. DFT can also misrank two forms, as r²SCAN puts rutile above anatase, and hcp Co above bcc."], "caution": "The crystal's structure or ground state is in some doubt; see the notes after the results.", "structure": {"origin_choice": 2, "cell": {"a": 7.981}, "sites": [["K", "8a", 0.125, 0.125, 0.125], ["Al", "8b", 0.375, 0.375, 0.375], ["O", "16d", 0.5, 0.5, 0.5]], "relaxed_in": "r²SCAN", "starting_structure": "a calculated one from the Materials Project"}, "values": {"band_gap_eV": 4.56, "gap_type": "direct", "valence_top_at": "Γ", "conduction_bottom_at": "Γ", "least_direct_gap_eV": 4.56, "band_gap_with_spin_orbit_eV": 4.56}, "ground_state": {"method": "r²SCAN", "program": "dft", "energy_above_hull_meV_per_atom": 80, "band_gap_eV": 3.72, "magnetic_order": "none"}, "notes_on_the_results": {"notes": ["The valence bands are as high at L, to within 0.01 eV.", "Spin–orbit coupling doesn't change the gap in r²SCAN on this structure, and so is taken not to change HSE06's.", "The remaining notes are on the crystal's structure and ground state.", "The crystal lies 80 meV per atom above another structure of this formula, a measured one (COD 2105200) in space group Pbca."]}, "run_times": {"this_property": ["HSE06 single point (8 atoms, 4×4×4 k-mesh): 4 s on 16 vCPUs (AMD EPYC).", "r²SCAN+SOC single point with band energies (8 atoms, 4×4×4 k-mesh, with a search for the band edges over many further k-points): 4 s on 16 vCPUs (AMD EPYC).", "Together these used 2.1 vCPU-minutes.", "Of these, the runs added for a study of the band edges with spin–orbit coupling (methods run: r²SCAN+SOC) used 64 vCPU-seconds.", "A calculation may also rest on runs that weren't added for it."]}}